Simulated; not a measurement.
{"formula": "TlMnScF6", "space_group": "P312", "property": "refractive index and optical absorption", "method": {"name": "r²SCAN+U by independent particles, moved to HSE06's gap, without excitons, local fields, phonons or spin–orbit coupling", "program": "dft", "known_error": "We have no test on magnets, and in our tests on 54 other crystals with direct gaps over 1.2 eV, it missed the refractive index measured below the gap by 3% on average."}, "notes": ["In a magnet one shift for all transitions is crude, and those within an ion's own shell, which colour many such crystals, are missing. If p, d or f levels of Tl form a band edge, spin–orbit coupling mixes them, which can brighten a weak or forbidden transition, though not one that parity forbids.", "Spin–orbit coupling, which is left out, narrows the band gap by an estimated 0.20 eV, and may move the onsets by as much.", "The onsets share the error of HSE06's gap. In our tests on 44 magnetic insulators of 3d metals, HSE06 missed the measured gap, mostly an edge of absorption, by 0.7 eV on average, and was usually too wide.", "The remaining notes are on the crystal's structure and ground state.", "In our tests on five chlorides and bromides, the gap in r²SCAN with a U was up to 1.5 eV too narrow. We have tested no fluoride, whose gap may be several eV too narrow.", "With spin–orbit coupling a gap in r²SCAN+U is usually too narrow, so it needn't be nearer the real one than the gap without.", "r²SCAN+U can choose the wrong magnetic order, or give one to a crystal that really has none."], "caution": "The crystal's structure or ground state is in some doubt; see the notes after the results.", "structure": {"cell": {"a": 5.632, "c": 5.809}, "sites": [["Tl", "1a", 0, 0, 0], ["Mn", "1d", "1/3", "2/3", 0.5], ["Sc", "1f", "2/3", "1/3", 0.5], ["F", "6l", 0.3912, 0.0133, 0.6918]], "relaxed_in": "r²SCAN+U (U = 1.7 eV on Mn)", "starting_structure": "a calculated one from the Alexandria database"}, "values": {"refractive_index_at_long_wavelengths": 1.54, "electronic_permittivity": 2.37, "refractive_index_at_589_nm": 1.56, "refractive_index_at_589_nm_by_polarisation": {"across c": 1.56, "along c": 1.55}, "birefringence_at_long_wavelengths": 0.01, "birefringence_at_589_nm": 0.01, "abbe_number": 48, "onset_of_direct_absorption_at_1_per_μm_eV": 5.82, "onset_above_band_gap_eV": 0.4, "onset_of_direct_absorption_at_10_per_μm_eV": 6.98, "direct_absorption_at_589_nm_per_μm": 0, "efficiency_of_an_ideal_solar_cell_0.5_μm_thick_by_direct_absorption_percent": 0.0}, "ground_state": {"method": "r²SCAN+U", "program": "dft", "energy_above_hull_meV_per_atom": 46, "magnetic_order": "ferromagnetic", "kind_of_order_is_decided_in_this_method": false}, "notes_on_the_results": {"notes": ["Every transition is moved up by 1.12 eV, which makes the least direct gap 5.56 eV, as in HSE06. The band gap in HSE06 is 5.41 eV, and without phonons nothing is absorbed between the two.", "The transition across r²SCAN+U's least direct gap, at A, is forbidden or nearly so: its Kane energy 2|p|²/m is under 0.01 eV. The first transition at that point whose mean Kane energy is 1 eV or more lies 1.21 eV higher.", "The polarisations' onsets lie close together: their spread, from where one reaches 1 per μm to where all do, is 0.06 eV.", "Up to 13 eV, the mean ε₂, smoothed by 0.1 eV, has 5 peaks, of which the lowest in energy and the most prominent are 0.40 at 6.1 eV, 2.5 at 8.7 eV, 3.2 at 9.5 eV and 2.5 at 11.7 eV.", "The remaining notes are on the crystal's structure and ground state.", "The magnetic order is undecided, since the lowest states are too close to rank with confidence.", "The gap depends on the order: in r²SCAN+U and on the same k-points, another state, with opposed spins and no net moment, has a gap that is 0.19 eV wider."]}, "run_times": {"this_property": ["HSE06 single point with band energies (9 atoms, 4×4×4 k-mesh, bands at 1 k-point, spin-polarised): 45 s on 16 vCPUs (Intel Xeon).", "r²SCAN+U single point with independent-particle optics (9 atoms, 392 k-points, 86 bands, k·p interpolation between the k-points, spin-polarised): 84 s on 4 vCPUs (AMD EPYC).", "r²SCAN+U single point with independent-particle optics (9 atoms, 392 k-points, 1 k-point for the optics, 28 empty bands, spin-polarised): 56 s on 4 vCPUs (AMD EPYC).", "Together these used 21 vCPU-minutes."]}}